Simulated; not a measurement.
{"formula": "Lu", "space_group": "P6_3/mmc", "property": "Raman spectrum", "method": {"name": "harmonic modes at Γ, from force constants by displacements in r²SCAN", "program": "The DFT code, with our own scripts for the modes and their symmetries", "known_error": "In our tests on 8 metals, half of 23 measured Raman lines were met within 2.1%, but three were 13 to 15% off."}, "notes": ["The lines' areas aren't calculated.", "Scattering by magnons is left out.", "The k-points can move a metal's low modes far: in our tests a denser mesh raised one by half in one metal, and made a large imaginary one real in another.", "The remaining notes are on the crystal's structure and ground state.", "r²SCAN can give a metal moments that are too large, or that the real one lacks, and can choose the wrong order."], "caution": "Some of these results are doubtful; see the notes after them.", "values": {"lines_allowed_by_symmetry": 1, "strongest_line_cm-1": 75, "strongest_line_percent_of_area": null, "strongest_line_efficiency_1e-9_per_cm_per_sr": null, "total_efficiency_1e-9_per_cm_per_sr": null, "lines": [{"frequency_cm-1": 75, "symmetry": "E2g"}], "optical_modes_by_where_symmetry_allows_them": {"Raman": "E2g", "neither Raman nor infrared": "B1g"}}, "structure": {"cell": {"a": 3.475, "c": 5.603}, "sites": [["Lu", "2c", "1/3", "2/3", 0.25]], "relaxed_in": "r²SCAN", "starting_structure": "a measured one from the Crystallography Open Database"}, "ground_state": {"method": "r²SCAN", "program": "dft", "energy_above_hull_meV_per_atom": 0, "magnetic_order": "ferromagnetic"}, "notes_on_the_results": {"notes": ["In r²SCAN the crystal has no gap, so any laser would be in resonance.", "A separate calculation of its harmonic spectrum, by frozen waves, found no imaginary mode at its own wavevectors."]}, "run_times": {"this_property": ["r²SCAN finite-difference Γ-point phonons with their ground state (2 atoms, 4,332 k-points, spin-polarised): 2.4 min on 16 vCPUs (Intel Xeon)."]}}